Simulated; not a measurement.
{"formula": "TlPbAsF6", "space_group": "P3", "property": "relaxed structure and formation energy", "method": {"name": "r²SCAN+rVV10", "program": "dft", "known_error": "On layered crystals in our tests, it missed measured formation enthalpies by 0.08 eV per atom and volumes by 1.9% on average; but in 131 F-rich crystals, r²SCAN+rVV10, mostly without a U, made every volume smaller than the measured one, by 6% on average. Its competing phases and elements may have used any of our builds. Put on one zero, their energies agreed within 0.13 meV per atom in nine of ten, but about one magnetic run in fifty ended in another state."}, "notes": ["The values with spin–orbit coupling rest on a further run, with no atom moved. All the others leave it out. In our tests on four compounds of Pb, formation energies lay 0.12 eV per atom below measured enthalpies on average without the coupling, and 0.03 below with it.", "The hull is built from a list of measured and predicted phases of these elements, in the same method. Most of those were relaxed by a learned potential and then loosely by DFT, which in a few left the potential's cell as it was.", "Without spin–orbit coupling, which lowers free atoms of Tl, Pb, Bi and Po, the cohesive energy is too high.", "A label such as F1 counts that element's sites, in the structure's order.", "The formation energy is relative to hcp Tl, fcc Pb, grey As and F₂ molecules.", "Our list of phases has no other structure of this formula, so none was compared.", "Without spin–orbit coupling, the gap in r²SCAN+rVV10 of a halide of Tl or Pb is typically about 10% too narrow.", "With spin–orbit coupling a gap in r²SCAN+rVV10 is usually too narrow, so it needn't be nearer the real one than the gap without."], "structure": {"cell": {"a": 6.534, "c": 3.898}, "sites": [["Tl", "1a", 0, 0, 0], ["Pb", "1b", "1/3", "2/3", 0.4268], ["As", "1c", "2/3", "1/3", 0.6838], ["F", "3d", 0.0676, 0.4148, 0.8375], ["F", "3d", 0.4241, 0.2882, 0.4133]], "relaxed_in": "r²SCAN+rVV10", "before_relaxation": {"source": "a calculated one from the Alexandria database", "space_group": "P3", "cell": {"a": 6.619, "c": 4.373}, "sites": [["Tl", "1a", 0, 0, 0], ["Pb", "1b", "1/3", "2/3", 0.4721], ["As", "1c", "2/3", "1/3", 0.639], ["F", "3d", 0.0563, 0.4082, 0.8042], ["F", "3d", 0.4225, 0.2907, 0.3934]]}}, "values": {"formation_energy_eV_per_atom": -2.286, "energy_above_hull_meV_per_atom": 40, "cohesive_energy_eV_per_atom": 3.82, "band_gap_eV": 3.97, "gap_is_direct": true, "least_direct_gap_eV": 3.97, "density_g_per_cm3": 6.92, "volume_Å3_per_atom": 16.01, "magnetic_order": "none", "formation_energy_with_spin_orbit_eV_per_atom": -2.223, "band_gap_with_spin_orbit_eV": 3.76, "least_direct_gap_with_spin_orbit_eV": 3.77, "dimensions_of_bonding": 2, "is_polar": true, "nearest_neighbours_Å": {"As–F": 1.8, "Pb–F": 2.33, "Tl–F": 2.6}, "neighbours": {"Tl": "6 F (3 at 2.60 and 3 at 2.93 Å) [3 more F at 3.35 Å]", "Pb": "9 F (3 at 2.33, 3 at 2.82 and 3 at 2.85 Å) [distorted PbF₃ trigonal pyramid]", "As": "6 F (3 at 1.80 and 3 at 2.47 Å) [AsF₃ trigonal pyramid]", "F1": "2 Pb at 2.33 and 2.85 Å, 1 As at 2.47 Å and 1 Tl at 2.60 Å", "F2": "1 As at 1.80 Å, 1 Pb at 2.82 Å and 1 Tl at 2.93 Å"}, "shortest_distances_of_other_pairs_Å": {"Tl–Tl": 3.9, "Pb–Pb": 3.9}, "lowest_mixture_of_other_formulas": [{"formula": "TlAsF4", "space_group": "P2_1/c", "share_of_atoms": 0.667, "formation_energy_eV_per_atom": -2.193, "structure_is_by_analogy": true}, {"formula": "PbF2", "space_group": "Pnma", "share_of_atoms": 0.333, "formation_energy_eV_per_atom": -2.591, "structure_is_from": "the Materials Project"}], "energy_above_that_mixture_meV_per_atom": 40}, "notes_on_the_results": {"notes": ["DFT reaches this structure both by itself and after a learned potential has taken the relaxation's first steps. No distortion of lower symmetry was looked for, except any that an order of spins or orbitals brings, so the crystal may be unstable against one.", "Through its 6 F, Tl shares edges with 3 Pb, and corners with 3 Pb and 6 As. Through its 9 F, Pb shares faces with 2 Pb, edges with 3 Tl and 3 As, and corners with 3 Tl and 3 As. Through its 6 F, As shares edges with 3 Pb, and corners with 6 Tl and 3 Pb.", "The strongest bonds, judged by their lengths, form layers, and the shortest contact between those is As–F at 2.47 Å. The longer bonds between the layers, of which the shortest is Pb–F at 2.82 Å, would make it count as three-dimensional if all were about 0.1 Å shorter, so calling it layered says little about how firmly the layers hold.", "No moments survive from a start with parallel spins.", "The band gap is direct, at A. The conduction bands are as low at a point near k = (0.19, 0, 0.5), to within 0.01 eV. Here k is in the reciprocal axes of the conventional cell."]}, "run_times": {"relaxation_and_ground_state": ["The learned potential PET-MAD, first guess at the structure, which DFT may not use (9 atoms): 11 s on 4 vCPUs (AMD EPYC).", "r²SCAN+rVV10 single point, 3 runs (9 atoms): from 7 s (36 k-points) to 15 s (72 k-points, spin-polarised) on 4 vCPUs (Intel Xeon), summing to 36 s.", "r²SCAN+rVV10 relaxation, 3 runs (9 atoms): from 14 s (36 k-points, 5 steps) to 29 s (72 k-points, 9 steps) on 4 vCPUs (Intel Xeon), summing to 63 s.", "r²SCAN+rVV10 relaxation (9 atoms, 300 k-points, 2 steps): 13 s on 16 vCPUs (Intel Xeon).", "r²SCAN+rVV10 single point with band energies, 2 runs (9 atoms, 72 k-points): 14 s (bands at 44 k-points) and 17 s (bands at 75 k-points) on 4 vCPUs (Intel Xeon).", "r²SCAN+rVV10+SOC single point with band energies, 2 runs (9 atoms, 36 k-points): 8 s (bands at 9 k-points) and 11 s (with a search for the band edges over many further k-points) on 16 vCPUs (Intel Xeon).", "Together these used 18 vCPU-minutes."]}}